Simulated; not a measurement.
{"formula": "C17H12O5", "space_group": "P2_1", "property": "effective masses", "method": {"name": "r²SCAN+rVV10 without spin–orbit coupling or phonons, as the bare bands' conductivity masses, averaged over each edge's carriers at 300 K", "program": "The DFT code and BoltzTraP2 26.3.1"}, "notes": ["A carrier's mass is the harmonic mean over directions.", "The distance to the next band is the least at one k-point, among the states within 0.1 eV of the edge.", "Values are capped at 50 mₑ. A heavier mass is only rough, and the interpolation's noise can make it far too light.", "Coordinates of k are in the reciprocal axes of the conventional cell.", "The remaining notes are on the crystal's structure and ground state.", "In a crystal of molecules, the gap in r²SCAN+rVV10 was typically 35 to 45% narrower than by G₀W₀ in our tests."], "structure": {"cell": {"a": 5.156, "b": 19.329, "c": 6.603, "beta": 108.4}, "sites": [["C", "2a", 0.0128, 0, 0.4529], ["C", "2a", 0.0717, 0.8701, 0.6754], ["C", "2a", 0.0809, 0.4257, 0.2735], ["C", "2a", 0.108, 0.488, 0.3886], ["C", "2a", 0.1647, 0.9462, 0.4151], ["C", "2a", 0.1301, 0.2144, 0.8229], ["C", "2a", 0.1922, 0.8826, 0.5197], ["C", "2a", 0.1713, 0.1622, 0.9753], ["C", "2a", 0.2067, 0.4211, 0.1039], ["C", "2a", 0.3013, 0.7623, 0.7885], ["C", "2a", 0.2583, 0.21, 0.6669], ["C", "2a", 0.3348, 0.1058, 0.9705], ["C", "2a", 0.3523, 0.482, 0.0764], ["C", "2a", 0.3777, 0.5391, 0.1996], ["C", "2a", 0.4073, 0.8758, 0.2739], ["C", "2a", 0.4234, 0.1536, 0.6612], ["C", "2a", 0.4616, 0.1005, 0.8117], ["H", "2a", 0.0114, 0.5489, 0.6303], ["H", "2a", 0.007, 0.2591, 0.8304], ["H", "2a", 0.0767, 0.1658, 0.1001], ["H", "2a", 0.3032, 0.7264, 0.9157], ["H", "2a", 0.2633, 0.7345, 0.6381], ["H", "2a", 0.2319, 0.2506, 0.5488], ["H", "2a", 0.2926, 0.8518, 0.1225], ["H", "2a", 0.3621, 0.0656, 0.0898], ["H", "2a", 0.3739, 0.3771, 0.7016], ["H", "2a", 0.496, 0.7896, 0.8302], ["H", "2a", 0.4516, 0.48, 0.9552], ["H", "2a", 0.4776, 0.6504, 0.4607], ["O", "2a", 0.0813, 0.8095, 0.7779], ["O", "2a", 0.1942, 0.3697, -0.0113], ["O", "2a", 0.2576, 0.5424, 0.3541], ["O", "2a", 0.3089, 0.9457, 0.2764], ["O", "2a", 0.3525, 0.8397, 0.4453]], "relaxed_in": "r²SCAN+rVV10", "starting_structure": "a measured one from the Crystallography Open Database"}, "values": {"electron_mass_mₑ": 10, "electron_masses_by_direction_mₑ": {"at 10° from [10−1]": 6.9, "along b": 11, "at 21° from the normal to the bc plane": 16}, "electron_density_of_states_mass_mₑ": 11, "effective_density_of_conduction_states_at_300_K_per_cm3": 9e+20, "conduction_bottom_at": "near k = (0.06, 0, −0.11)", "distance_to_the_next_conduction_band_eV": 0.0, "hole_mass_mₑ": 11, "hole_masses_by_direction_mₑ": {"along a": 3.8, "along b": "over 50", "normal to the ab plane": "over 50"}, "hole_density_of_states_mass_mₑ": 10, "effective_density_of_valence_states_at_300_K_per_cm3": 8.1e+20, "valence_top_at": "zone-boundary point k = (0, 0, 0.5)", "distance_to_the_next_valence_band_eV": 0.0}, "ground_state": {"method": "r²SCAN+rVV10", "program": "dft", "energy_above_hull_meV_per_atom": 285, "magnetic_order": "none"}, "notes_on_the_results": {"notes": ["Holes, whose edge lies at the zone-boundary point k = (0, 0, 0.5): 3.79 mₑ along a, 62 along b and 220 normal to the ab plane, with a harmonic mean of 10.6. Their density-of-states mass, with all bands and valleys, is 10.1 mₑ. At the edge's own wavevector, the next band lies 0.02 eV lower. Among the states within 0.1 eV of the edge, that vertical distance falls to zero.", "The remaining notes are on the crystal's structure and ground state.", "Its volume ends 8% smaller than in the measured structure from which it began. The calculation leaves out thermal and zero-point expansion."], "on_the_method": {"known_error": "We have no test on crystals of molecules or on bands as narrow as its electrons' and holes', whose masses depend strongly on the functional, and whose real carriers often hop as small polarons."}}, "run_times": {"this_property": ["r²SCAN+rVV10 single point with band energies, 6 runs (68 atoms, 20 k-points): from 17 s (bands at 1 k-point) to 5.8 min (bands at 320 k-points) on 16 vCPUs (Intel Xeon), summing to 14 min.", "BoltzTraP2, band interpolation and Boltzmann transport (68 atoms, 5 bands, 292 irreducible k-points): 3 s on 4 vCPUs (AMD EPYC).", "Together these used 3.6 vCPU-hours."]}}